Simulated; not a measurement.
{"formula": "CrB", "space_group": "Cmcm", "property": "surface energy and work function", "of": {"face": "(0 1 0)", "termination": "Cr, with B at 0.63 Å beneath it as cut"}, "method": {"name": "r²SCAN on a slab", "program": "dft", "known_error": "In our r²SCAN tests on four faces of Fe and Ni, work functions were 0.25 to 1.0 eV too low, and Fe's mean surface energy matched measurement; other magnets' are untested."}, "notes": ["The slab was started in the crystal's magnetic order, and no other was tried at the face.", "The surface stress is rough: in our test on one face of a metal, it went from 0.8 to 1.9 N/m with the mesh and the thickness.", "The moments are sizes, for each element's outermost atoms, however deep those lie. Each is within a sphere whose radius is about 0.4 of its atom's shortest bond, so a change in that bond at the face changes the value by that alone.", "The cut breaks 47.3 Cr–Cr (2.62 to 2.63 Å) and 23.6 Cr–B (2.27 Å) bonds per nm², for the two new faces together.", "The slab is bare and stoichiometric. A learned potential (PET-OMat) chose its cut and starting positions, from which r²SCAN relaxed it. A reconstruction may have been missed, and no other thickness was tried.", "The remaining notes are on the crystal's structure and ground state.", "A real form can lie above another if it is made at high pressure or temperature. DFT can also misrank two forms, as r²SCAN puts rutile above anatase, and hcp Co above bcc.", "r²SCAN puts the magnetic metals Cr, Fe and Co too low in energy beside many of their compounds, so one that has been made can seem unstable, most of all where that element is among its competing phases."], "caution": "The crystal's structure or ground state is in some doubt; see the notes after the results.", "structure": {"cell": {"a": 2.905, "b": 7.815, "c": 2.912}, "sites": [["Cr", "4c", 0, 0.1453, 0.25], ["B", "4c", 0, 0.4351, 0.25]], "relaxed_in": "r²SCAN", "starting_structure": "a measured one from the Crystallography Open Database", "slab": {"atoms": 24, "thickness_A": 11.7, "surface_cell": {"a": 2.91, "b": 5.83, "gamma": 90.0}}}, "values": {"surface_energy_J_per_m2": 2.91, "work_function_eV": 4.34, "tensile_surface_stress_averaged_over_directions_N_per_m": -0.3, "outer_atoms_move_out_from_slab_middle_A": {"Cr": 0.03}, "moment_within_spheres_of_topmost_atoms_μB": {"Cr": 2.28}, "their_moment_within_spheres_in_the_crystal_μB": {"Cr": 0.59}}, "measured": ["Measured on CrB (Cmcm): work function 3.03 eV (298 K).", "Measured on CrB (Cmcm): work function 3 eV (thermionic emission)."], "ground_state": {"method": "r²SCAN", "program": "dft", "energy_above_hull_meV_per_atom": 7, "magnetic_order": "antiferromagnetic"}, "notes_on_the_results": {"notes": ["The remaining notes are on the crystal's structure and ground state.", "The crystal lies 7 meV per atom above another structure of this formula, one from the Materials Project in space group I4_1/amd.", "DFT often gives a metal weak moments that the real one lacks, so this one's may not be real."]}, "run_times": {"this_property": ["The learned potential PET-OMat, screening and relaxations of candidate slabs, 3 runs (at most 96 atoms): from 28 s (1 face) to 1.8 min (12 faces) on 16 vCPUs, summing to 2.9 min.", "r²SCAN relaxation in a fixed cell, 3 runs (spin-polarised, cell with vacuum): from 88 s (16 atoms, 169 k-points, 5 steps) to 17 min (48 atoms, 45 k-points, 4 steps) on 16 vCPUs (AMD EPYC), summing to 22 min.", "r²SCAN relaxation in a fixed cell (48 atoms, 45 k-points, spin-polarised, cell with vacuum, 4 steps): 27 min on 32 vCPUs (AMD EPYC).", "r²SCAN relaxation in a fixed cell, with its SCF unconverged (48 atoms, 45 k-points, spin-polarised, cell with vacuum): 6.6 min on 16 vCPUs (AMD EPYC).", "r²SCAN single point, 6 runs (spin-polarised): from 51 s (16 atoms, 361 k-points, cell with vacuum) to 8.3 min (48 atoms, 91 k-points, cell with vacuum) on 16 vCPUs, summing to 17 min.", "Together these used 27 vCPU-hours.", "These runs were for 3 cuts of its faces together."]}}